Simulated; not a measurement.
{"fragment": "C", "formula": "C", "covered_by": "CO*, 12 in the cell, or 8.9 a nm²", "face": "Ru(10-15)", "about": "Part of a network of reactions for the thermal atomic layer deposition of Ru on itself. The slab was cut from the crystal at rev-vdW-DF2's lattice (a = 2.711, c = 4.276 Å), and is 7.2 Å thick, with its lowest 50% of atoms held. It has narrow (0001) terraces, between steps of both close-packed sorts. In rev-vdW-DF2's tests of this slab with Cl, CO and an adatom, a finer k-mesh than the energies' moved an energy of adsorption by up to 0.01 eV (0.6%), a wider cell (where the site was the same) by 0.01 eV (0.6%), and more held layers by 0.13 eV (7.0%), where the percentages are of those energies' mean size.", "method": "Plane-wave PAW DFT in our DFT code. rev-vdW-DF2 made the structures and vibrations, from starts that learned potentials proposed, and r²SCAN+rVV10, optB88-vdW and RPBE are single points on those structures. optB88-vdW is close kin to rev-vdW-DF2, so their agreement shows little. RPBE has no dispersion, so it binds large fragments too weakly, to the slab and to each other. A star marks what is adsorbed. Energies are electronic, with no zero-point energy unless they say so. PET-MAD ran with D3 dispersion. The slab is Ru80, with its lowest 40 atoms held, in a cell of 1.35 nm² by 22.5 Å, with a dipole correction. Its k-mesh is 2×2 shifted for structures and 3×3 for energies, which are extrapolated from a Gaussian smearing of 0.2 eV. Each energy had a search for lower electronic states. rev-vdW-DF2's also tested for a magnet, and the other methods have spin only where it found one. In a bond or a structure the slab's atoms are marked (s) and the layer's (l), and z is from the slab's highest atom under the layer alone. Atoms count as bonded within 1.22 times the sum of their covalent radii plus 0.1 Å, and hollows of different stacking aren't told apart. Wavenumbers are with the slab held still, so by the reduced mass the stretch of a bond to one of its atoms is too low, by up to about half where that atom is much the lighter. The layer is held still too, so the stretch of a heavy atom's bond to one of its light atoms can be several times too low. The layer's copies are spectators, and whatever the equation names is added to them. Every structure has that same count, which stay whole on the slab but are arranged anew, and its energy is taken against the layer alone, as its own search arranged it, which needn't be the lowest way. What is added can squeeze the spectators into the rest of a small cell, which can cost more than on a wide face at this coverage. Only a metal atom that is added, bare or in a complex, may bond to spectators, and not if one of its ligands is their like. Any other bond to one counts as another species, and so as another step. Whether such a layer would form, or last at a process's temperature, isn't tested here.", "the_layer_alone_in_rev-vdW-DF2": {"copies_by_their_bonds": {"C to 2 Ru": 8, "C to 1 Ru": 4}}, "known_errors": ["Against 9 binding energies of H, O and small molecules on Ru, Rh and Ir, derived from measurements, the mean absolute error was 0.33 eV (29% of the mean size) in rev-vdW-DF2, 0.49 (43%) in r²SCAN+rVV10, 0.33 (29%) in optB88-vdW and 0.29 (25%) in RPBE. In rev-vdW-DF2, all of them were too strong. RPBE's error is mostly that of NH₃ and two alkanes, which it binds too weakly or not at all. In rev-vdW-DF2, 7 differences between them of over 0.2 eV (0.61 on average) were 25% off, and 100% had the right sign. So rev-vdW-DF2 missed our pass mark (0.2 eV and 25%, with differences under 50% off and 85% right in sign). Trends between faces are barely tested. No measured case had a halogen, a precursor or a large ligand, or was on Mo or a compound.", "That check is of clean faces. Among spectators only two values were checked, water's binding among O on Ru and CO's barrier to burning among O on Rh (with 0.44 of a layer, against the measured 0.5), and the mean absolute error was 0.18 eV (20% of the mean size) in rev-vdW-DF2, 0.33 (37%) in r²SCAN+rVV10, 0.18 (21%) in optB88-vdW and 0.27 (30%) in RPBE. These are too few for a pass.", "A lower arrangement may exist. A fragment that is no step's reactant has seldom had such a start.", "Of 161 random states and tops on covered faces, a search twice as long from another seed found one lower by over 0.1 eV for 29 (18%), by 1.12 eV at most, and only a higher one for 25. It found one for 1 of the 2 that had none.", "In 14 random cases with no spin in the narrower cells, VASP's r²SCAN+rVV10 gave the saddles' heights over their two ends within 0.008 eV of this program's on average (1.0% of their mean size), and 0.04 eV at worst."], "search": "The learned potential PET-MAD relaxed 56 starts, and then 32 changes to the lowest. Another learned potential relaxed the lowest again. DFT relaxed 5 of the proposed structures.", "reaction": "CH4(g) → C* + 2 H2(g)", "its_energy_eV": {"covered": {"rev-vdW-DF2": 1.06, "r²SCAN+rVV10": 1.07, "optB88-vdW": 1.21, "RPBE": 1.52, "range": "0.46 eV, 38% of their mean size (0.15 eV without RPBE)", "signs": "agree"}, "clean": {"rev-vdW-DF2": 1.03, "r²SCAN+rVV10": 1.09, "optB88-vdW": 1.15, "RPBE": 1.41}}, "rise_from_the_clean_face_eV": {"rev-vdW-DF2": 0.03, "r²SCAN+rVV10": -0.02, "optB88-vdW": 0.06, "RPBE": 0.11, "range": "0.13 eV, of values near zero (0.08 eV without RPBE)", "signs": "too near zero to tell"}, "in_rev-vdW-DF2": {"bonded": "C to 5 Ru", "bonded_on_the_clean_face": "C to 5 Ru", "bonds_to_the_slab_Å": {"C1–Ru(s)": [1.98, 2.0, 2.02, 2.03, 2.3]}, "bader_charge_e": -0.75, "work_function_eV": {"the_layer_alone": 6.73, "with_it": 6.66}, "wavenumbers_cm-1": "320 567 613", "to_the_nearest_spectators_Å": ["C1–C(l) 2.98", "C1–C(l) 3.31", "C1–C(l) 3.45"], "structure_Å": "C1 0.00 0.00 -0.48; Ru(s) 1.27 0.12 -2.39; Ru(s) -1.12 1.25 -1.60; Ru(s) -0.82 -1.48 -1.61; Ru(s) 1.18 1.55 0.00; Ru(s) 1.46 -1.24 0.01; C(l) 2.52 0.37 1.06; C(l) 1.23 -2.23 1.64; C(l) 0.84 2.64 1.58"}, "run_times": ["a search for a fragment's layers with the learned potential PET-MAD (136 atoms): 5,752 s on 16 vCPUs (AMD EPYC).", "anneals by molecular dynamics, and relaxations with a learned potential, and not DFT (104 atoms): 30 s on one shared H100.", "relaxations with a learned potential, and not DFT, 2 runs (104 to 105 atoms): 4 to 5 s each on one shared H100.", "rev-vdW-DF2 relaxation of a slab in our DFT code, 10 runs (104 to 105 atoms): 157 to 1,192 s each on 16 vCPUs (AMD EPYC, Intel Xeon).", "rev-vdW-DF2 single point on a slab in our DFT code, with a search for lower electronic states, 4 runs (104 to 105 atoms): 49 to 602 s each on 16 vCPUs (AMD EPYC).", "a search for a fragment's poses with the learned potential PET-MAD (81 atoms): 53 s on 16 vCPUs (AMD EPYC).", "a search for a fragment's poses among spectators with the learned potential PET-MAD (105 atoms): 548 s on 16 vCPUs (AMD EPYC).", "r²SCAN+rVV10 single point on a slab in our DFT code, with a search for lower electronic states, 2 runs (104 to 105 atoms): 212 to 260 s each on 16 vCPUs (AMD EPYC).", "optB88-vdW single point on a slab in our DFT code, with a search for lower electronic states, 2 runs (104 to 105 atoms): 72 to 87 s each on 16 vCPUs (AMD EPYC, Intel Xeon).", "RPBE single point on a slab in our DFT code, with a search for lower electronic states, 2 runs (104 to 105 atoms): 60 to 77 s each on 16 vCPUs (AMD EPYC, Intel Xeon).", "rev-vdW-DF2 force constants of an adsorbate by finite differences in our DFT code (105 atoms): 179 s on 16 vCPUs (AMD EPYC)."]}